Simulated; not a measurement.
{"material": "amorphous Ge₂₆As₁₅Se₅₉", "nominal_atomic_percent": {"As": 15.0, "Ge": 26.0, "Se": 59.0}, "how_its_cells_were_made": "A learned potential (a NEP) cooled 6 melts of about 100 atoms (starting temperature 1200 K) at 0.7 K/ps, under 0.3 GPa, and another, PET-MAD, annealed them. VASP, in r²SCAN+rVV10 without spin, then relaxed each glass's atoms and volume at 0 K. The melts were cooled under a load, which was chosen to bring six trial glasses near their measured densities. So fast a quench leaves more disorder than a real glass has, and the composition may really crystallise or unmix.", "cell": "Number 2 of 6. One cell's values scatter about the glass's.", "atoms_in_the_cell": {"As": 16, "Ge": 27, "Se": 61}, "structure": {"method": "A learned potential's quench, last relaxed in r²SCAN+rVV10 by our DFT code.", "cubic_cell_side_angstrom": 14.517, "positions_angstrom": {"As": [[12.9, 6.21, 12.55], [0.41, 3.42, 11.1], [4.18, 3.76, 1.68], [9.95, 6.15, 8.44], [9.18, 4.23, 7.01], [8.6, 5.72, 10.51], [8.31, 1.43, 9.3], [3.25, 6.01, 1.25], [0.26, 0.91, 13.92], [6.48, 9.88, 12.92], [4.14, 5.54, 4.81], [12.89, 13.79, 13.62], [9.54, 13.85, 8.63], [13.44, 5.24, 10.29], [0.21, 0.09, 1.78], [8.23, 10.73, 1.69]], "Ge": [[8.12, 11.89, 9.78], [4.66, 9.97, 2.03], [4.55, 13.27, 5.27], [5.43, 13.44, 8.51], [13.32, 3.45, 1.78], [11.1, 0.68, 7.17], [11.45, 4.06, 5.62], [6.66, 6.28, 7.62], [9.74, 3.33, 1.2], [3.1, 13.86, 11.49], [8.48, 2.58, 12.5], [11.29, 11.46, 10.77], [2.31, 11.44, 4.22], [13.06, 10.49, 4.98], [0.51, 11.46, 11.51], [8.38, 13.59, 5.96], [5.59, 6.64, 0.43], [2.98, 6.5, 8.16], [0.85, 6.75, 10.41], [12.29, 7.43, 5.06], [3.87, 10.41, 9.9], [9.6, 12.23, 4.2], [6.37, 3.01, 0.77], [4.03, 0.94, 13.86], [10.3, 8.85, 13.25], [11.38, 6.56, 1.72], [13.66, 1.68, 8.72]], "Se": [[2.72, 4.73, 6.59], [7.82, 3.3, 2.58], [14.27, 11.8, 13.73], [9.88, 10.27, 9.33], [11.23, 7.61, 11.45], [11.53, 8.76, 0.78], [3.13, 13.26, 13.79], [0.23, 2.11, 3.09], [9.86, 0.98, 5.21], [11.32, 2.75, 2.8], [13.36, 14.36, 7.27], [0.34, 7.65, 12.54], [13.65, 5.8, 1.82], [6.55, 4.82, 9.49], [13.6, 8.7, 3.49], [4.36, 3.22, 3.95], [2.82, 13.74, 3.71], [2.43, 10.16, 11.93], [2.27, 10.24, 2.18], [4.6, 8.88, 14.36], [8.02, 8.05, 13.15], [10.01, 5.43, 0.15], [12.47, 13.78, 1.47], [3.76, 1.61, 11.58], [5.07, 12.65, 10.77], [7.6, 0.67, 11.45], [6.12, 0.71, 0.38], [4.31, 10.88, 5.37], [5.55, 8.45, 3.65], [9.75, 1.55, 14.18], [2.61, 2.38, 0.57], [9.95, 3.77, 11.09], [1.18, 13.39, 10.25], [8.41, 7.85, 7.82], [3.44, 13.82, 7.33], [11.66, 2.89, 8.06], [13.38, 10.56, 10.06], [2.99, 5.65, 10.39], [1.16, 2.87, 8.83], [6.03, 11.85, 1.88], [6.23, 1.1, 8.17], [10.46, 11.22, 13.01], [7.34, 5.1, 5.69], [12.0, 12.57, 4.62], [4.82, 7.8, 7.44], [6.85, 4.17, 13.29], [1.21, 8.07, 8.44], [13.23, 1.65, 11.06], [0.66, 11.14, 5.92], [2.29, 6.17, 3.42], [6.75, 11.6, 7.74], [5.68, 8.97, 10.89], [11.72, 9.26, 6.49], [13.39, 2.87, 14.0], [7.06, 7.35, 2.23], [6.49, 14.37, 4.57], [10.4, 6.49, 3.89], [13.2, 5.74, 6.35], [8.97, 9.96, 3.85], [11.07, 13.84, 10.57], [9.27, 12.9, 1.89]]}}, "density": {"method": "The volume that VASP's r²SCAN+rVV10 gave after the learned potential's quench.", "known_error": "It was about 4% under the measured density in 32 chalcogenide glasses and films.", "g_per_cm3": 4.33}, "thermal_conductivity": {"method": "Calculated by the harmonic theory of Allen and Feldman, in r²SCAN+rVV10 without spin, by our plane-wave PAW DFT code. That relaxed the cell's atoms again at its volume, to 0.003 eV/Å, and found its force constants by perturbation theory, at 300 eV and Γ. They were interpolated to 4×4×4 wavevectors, with the long-ranged forces of the Born charges. A mode's diffusivity sums its couplings to the others by the heat flux, and we gave that sum's delta function a Gaussian's standard deviation of 0.4 meV, which is four spacings of the lower half of the modes. The modes have Bose–Einstein statistics, and the structure is frozen at every temperature. Anharmonicity, the long free paths of sound waves, any electrons' heat and a film's interfaces are left out.", "known_error": "It usually reads low, and it failed its check on changes. For about 35 chalcogenide glasses and films at room temperature, it gave a median of about 0.75 of the measured value, and 0.6 to 1.15 for eight in ten. Most bulk selenides read about 0.7, as did Ge₂Sb₂Te₅, the best-measured film, while one laboratory's films and two Te-rich glasses mostly read high. It followed the changes among bulk Ge–Ga–Se glasses, but among like tellurides it did worse than assuming none. Other temperatures are unchecked, and many such glasses soften or crystallise below 600 K.", "at_300_k_w_per_m_k": 0.157, "along_x_y_and_z_at_300_k_w_per_m_k": [0.188, 0.142, 0.14], "by_temperature_w_per_m_k": {"100 K": 0.14, "150 K": 0.149, "200 K": 0.153, "250 K": 0.156, "300 K": 0.157, "400 K": 0.158, "500 K": 0.159, "600 K": 0.159}}, "dielectric_response": {"method": "Perturbation theory in r²SCAN+rVV10 by our DFT code, on one shifted k-point, with the ions' part from the harmonic modes at Γ. One soft mode can dominate that part in a cell.", "known_error": "These weren't checked against measurements, and defect levels in a quenched cell's gap can inflate them. In 99 chalcogenide cells the electronic constant was a median 6% above that of a method in VASP, and the static one 9%.", "electronic_dielectric_constant": 7.43, "static_dielectric_constant": 10.5, "mean_born_charges_e": {"As": 0.95, "Ge": 2.3, "Se": -1.27}}, "run_times": ["r²SCAN+rVV10 relaxation, perturbation theory with a field and Allen–Feldman sums in our DFT code (104 atoms): 1,384 s on 16 vCPUs (AMD EPYC)."]}